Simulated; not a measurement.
{"formula": "MgZnSe2", "space_group": "I-42d", "property": "point defect", "of": {"defect": "Zn on Mg's site"}, "method": {"name": "HSE06 supercell at one k-point, with the atoms held where r²SCAN+rVV10 left them after a search in PBEsol, and corrected for its size", "program": "VASP 6.6.1, with our DFT code for the band gap and the permittivities, and pydefect 0.10.1 for the correction", "known_error": "This sort of defect wasn't checked systematically, but donors' levels deeper than 0.1 eV were 0.3 eV from measured ones on average, and anion vacancies' 0.5 eV."}, "notes": ["Charges from +2 to −2 were calculated, in a supercell of 48 atoms whose images lie 10.8 Å apart. There, at one mean-value k-point, away from Γ, VASP relaxed 15 defect structures with PBEsol, and then, with r²SCAN+rVV10, the best at each charge that the defect held. A relaxation stops, often at its first step in the second functional, once it is predicted to gain under 4 meV more in the first or 8 meV in the second, and that gain is counted. One that runs out of steps may have up to 50 meV left. The size correction (after Kumagai and Oba) uses a static permittivity of 7.8 to 7.9 by axis.", "VASP then ran HSE06 on one of the defect's structures and on the perfect cell, with the atoms held. Those are the states that were stable in r²SCAN or might become so, and the hybrid hasn't tested any other charge. The valence-band top is the perfect cell's highest level, moved by r²SCAN's step from its k-point to the true top, and the gap of 3.1 eV is HSE06's by our DFT code.", "An electron that might trap itself beside it wasn't sought. Only the nearest neighbours are listed, so longer bonds may be left out.", "The remaining notes are on the crystal's structure and ground state.", "The gap in r²SCAN+rVV10 is typically 20 to 30% too narrow, by our tests."], "caution": "Some of these results are doubtful; see the notes after them.", "structure": {"cell": {"a": 5.8, "c": 11.514}, "sites": [["Mg", "4a", 0, 0, 0], ["Zn", "4b", 0, 0, 0.5], ["Se", "8d", 0.2657, 0.25, 0.125]], "relaxed_in": "r²SCAN+rVV10", "starting_structure": "a calculated one from the Alexandria database"}, "values": {"host_band_gap_eV": 3.06, "stable_charges": [0], "transition_levels": []}, "ground_state": {"method": "r²SCAN+rVV10", "program": "our DFT code", "energy_above_hull_meV_per_atom": 25, "magnetic_order": "none"}, "notes_on_the_results": {"notes": ["The defect is neutral at every Fermi level, with no level found in the gap. No positive state was found to be stable in the gap. No negative state was found to be stable in the gap.", "Counting from the valence-band top, the study from r²SCAN+rVV10's energies, in the same gap, has no level in the gap.", "At a charge of 0, it has 4 Se at 2.46 Å, where Mg had 4 Se at 2.56 Å.", "HSE06 often makes so wide a gap too narrow, by a few tenths of an eV or, in the widest, by over 2 eV, so levels may lie further from one edge or both than is given, and one just inside the true gap may be missed.", "Another form of this crystal is 1 meV per atom lower, so this one may be unstable to a distortion that this supercell can't hold."]}, "run_times": {"this_property": ["Our DFT code, r²SCAN single point, 2 runs (8 atoms): 7 s (75 k-points) and 12 s (200 k-points) on 4 vCPUs (AMD EPYC).", "Our DFT code, r²SCAN single point with band energies, 3 runs (8 atoms): from 9 s (75 k-points, bands at 3 k-points) to 16 s (75 k-points, bands at 49 k-points) on 4 vCPUs (AMD EPYC), summing to 34 s.", "Our DFT code, HSE06 single point (8 atoms, 75 k-points): 32 s on 16 vCPUs (AMD EPYC).", "Our DFT code, r²SCAN DFPT Γ-point phonons, permittivity and Born charges with their ground state (8 atoms, 75 k-points, further k-points of its own for the field's response): 28 s on 16 vCPUs (AMD EPYC).", "pydefect, finite-size charge corrections, 16 runs: 3 to 4 s each on 4 vCPUs (AMD EPYC), summing to 52 s.", "Its runs, timed or not, include those on the perfect crystal, and the semilocal search for the defect's structures."]}}